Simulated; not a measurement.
{"formula": "Cr4ZnGeC2", "space_group": "P-6m2", "property": "Bader charges", "method": {"name": "r²SCAN, with Bader's analysis of the density", "program": "our DFT code", "known_error": "In our tests on over 100 crystals, our DFT code's and VASP's mean charges of an element differed by 0.01 e in the median, and by about 0.3 e at most, in perchlorates, where our DFT code's match a calculation with all the electrons."}, "notes": ["Sites are numbered by element in the order of the structure's list, and are given only where an element's atoms differ by 0.05 e or more.", "A Bader charge is not an oxidation state: in a salt it's usually smaller, and in an alloy it also counts how the atoms share the space.", "Our own script averages the atoms' charges, and gives any maximum of the density on a bond between two like atoms of a non-metal or metalloid to those atoms.", "Electrons between the atoms, as in an electride, count as an atom's unless the density has a maximum there.", "The remaining notes are on the crystal's structure and ground state.", "r²SCAN puts the magnetic metals Cr, Fe and Co too low in energy beside many of their compounds, so one that has been made can seem unstable, most of all where that element is among its competing phases.", "r²SCAN can give a metal moments that are too large, or that the real one lacks, and can choose the wrong order."], "values": {"mean_charges_e": {"Cr": 1.06, "Zn": -0.43, "Ge": -0.62, "C": -1.6}, "charges_of_unlike_sites_e": {"Cr1": 1.11, "Cr2": 1.02}, "mean_basin_volumes_Å3": {"Cr": 9.8, "Zn": 17.8, "Ge": 18.4, "C": 10.3}}, "structure": {"cell": {"a": 2.988, "c": 12.426}, "sites": [["Cr", "2g", 0, 0, 0.3383], ["Cr", "2h", "1/3", "2/3", 0.1721], ["Zn", "1a", 0, 0, 0], ["Ge", "1d", "1/3", "2/3", 0.5], ["C", "2i", "2/3", "1/3", 0.2554]], "relaxed_in": "r²SCAN", "starting_structure": "a calculated one from the Open Quantum Materials Database"}, "ground_state": {"method": "r²SCAN", "program": "our DFT code", "energy_above_hull_meV_per_atom": 47, "magnetic_order": "ferrimagnetic"}, "run_times": {"this_property": ["Our DFT code, r²SCAN single point with Bader charges (8 atoms, 1,156 k-points, spin-polarised): 87 s on 4 vCPUs (AMD EPYC)."]}}